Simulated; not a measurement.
{"property": "migration barrier of a dopant or an impurity", "host": "WS2", "host_structure": "bulk 2H", "guest": "Cu", "defect": "interstitial Cu", "charge": 1, "unpaired_electrons": 0, "choice_of_charge": "A rough first look in r²SCAN tried the charges +2, +1 and 0, and set aside +2, for which it had no lowest form that held its carriers. This one was taken as the lowest of the rest over part of the gap. It needn't be the stable one at a given Fermi level.", "definition": "The highest point of the lowest path that was found on which the guest can travel without end in at least one direction, counted from the defect's lowest form (a form is a relaxed local minimum), at a fixed charge and spin. As for diffusion in equilibrium, the path needn't pass through that form, though a guest that starts there has to get out of it first. The guest may take a host atom's site while that atom stays beside it (within 3.3 Å for the lowest form, unless the path has a lower one, and about 4.7 Å on the way, or 0.3 Å more in the larger cell). It leaves out the energy to form the defect, and any trapping at others.", "method": "Plane-wave PAW DFT in our DFT code, on the host's measured lattice (Schutte et al., 1987, doi:10.1016/0022-4596(87)90057-0), with the supercell fixed and all atoms free, but for one far atom in each layer, whose two coordinates along the layer were fixed to keep the layers in register. Forms were relaxed from many starts and joined by climbing-image elastic bands, in r²SCAN at 420 eV, in 72 sites with one mean-value k-point. The search then went on from its low forms and hops in 192 sites with one mean-value k-point. In all it took 76 relaxations and 32 bands in r²SCAN. r²SCAN's barrier is from single points on the deciding structures, at 520 eV with 2×2×2 k-points. HSE06's adds to each of those the change from r²SCAN to HSE06 in the 72-site cell, where both relaxed the forms and the bands. HSE06 had no search of its own. The barrier has no spin polarisation. Single points at 420 eV, with the searches' k-points, then tested the lowest form and the highest saddle against r²SCAN's triplet and, if that lay under 2.5 eV above, against a start with opposite spins. Warnings about magnetism can come from those. A charged cell has a uniform background, and no correction, which would nearly cancel in a barrier. There is no zero-point, thermal, spin–orbit or added dispersion term.", "known_errors": "Against measured barriers of interstitials, r²SCAN missed 13 in covalent semiconductors, mostly silicon, by 0.11 eV on average (at worst 0.75 too low); 5 of H, Li and He in TiO₂, SnO₂ and In₂O₃ by 0.42 eV on average (at worst 1.15 too low); and 10 loosely measured ones, most in nitrides, by 0.43 eV on average (at worst 1.15 too low). HSE06 did about as well. None was of a halogen or in HfO₂, ZrO₂ or Al₂O₃, and a measured barrier can include trapping or be along a harder direction. The search can miss a lower form or path. A second one, with other random starts and twice the effort, moved 3 of 97 barriers by over 0.1 eV. VASP, on the same structures, came within 0.02 eV of 18 r²SCAN barriers of closed-shell defects in hosts with a gap, on average, and 0.11 at worst.", "migration_barrier_eV": {"r2SCAN": 0.47, "HSE06": 0.38}, "r2SCAN_barrier_is_for_travel": "within the (0 0 1) plane", "directions": {"about": "These are r²SCAN's as relaxed, and those by extent count from form A. Directions and planes are in the conventional cell, and stand for their equivalents, which together may span more dimensions than one path does. All but the lowest had a lighter search, and so are upper bounds.", "r2SCAN_barriers_by_extent_of_travel_eV": {"within the (0 0 1) plane": 0.47}}, "path": {"about": "Structures and energies here are r²SCAN's as relaxed, before the final single points, and energies count from form A. A letter stands for all of a form's copies by symmetry, and a hop may be taken either way. Up to five of the lowest forms are listed, with those on the path. Other atoms than those named may lie well off their sites.", "forms": {"A": {"r2SCAN_energy_eV": 0.0, "is": "Cu between the sites. Nearest to the guest are 4 S at 2.10 to 2.23 Å."}, "B": {"r2SCAN_energy_eV": 0.28, "is": "Cu between the sites. Nearest to the guest are 6 S at 2.40 Å."}, "C": {"r2SCAN_energy_eV": 4.76, "is": "Cu on a site of S, with a displaced S atom 2.1 Å from it. Nearest to the guest are 1 S at 2.15 Å and 2 W at 2.62 Å."}}, "hops": [{"hop": 1, "between": ["A", "B"], "largest_moves": "Cu by 1.9 Å", "r2SCAN_energies_along_it_eV": [0.0, 0.22, 0.47, 0.36, 0.28], "is_the_highest": true}], "a_sequence_of_hops_that_repeats": [1, 1], "at_the_highest_saddle": "Nearest to the guest are 3 S at 2.12 to 2.19 Å."}, "r2SCAN_as_relaxed_by_sites_in_the_supercell_eV": {"72": 0.48, "192": 0.47, "72, for the larger cell's form and saddle": 0.48}, "structures": {"about": "The cells are the host's measured ones. The atoms are those within 4.5 Å of the guest, in Å from it, as r²SCAN relaxed them. The saddle needn't lie beside the lowest form.", "space_group": "P6_3/mmc (194)", "conventional_cell_ang": [[3.153, 0.0, 0.0], [-1.577, 2.731, 0.0], [0.0, 0.0, 12.323]], "supercell_ang": [[12.612, 0.0, 0.0], [-6.306, 10.922, 0.0], [0.0, 0.0, 24.646]], "lowest_form": ["Cu 0.00 0.00 0.00", "S 0.00 0.00 2.10", "S -1.66 -0.96 -1.13", "S 0.00 1.91 -1.13", "S 1.66 -0.96 -1.13", "W 0.00 0.00 -2.69", "S -3.14 0.00 1.99", "S -1.57 2.73 1.99", "S -1.57 -2.73 1.99", "S 1.57 2.73 1.99", "S 1.58 -2.73 1.99", "S 3.15 0.00 1.99", "S -3.16 1.82 -1.13", "S 0.00 -3.65 -1.13", "S 3.16 1.82 -1.13", "W -1.60 -0.93 3.58", "W 0.00 1.85 3.58", "W 1.61 -0.93 3.58", "W -1.59 2.74 -2.71", "W -3.17 0.01 -2.71", "W -1.57 -2.75 -2.71", "W 1.58 -2.75 -2.71", "W 1.60 2.74 -2.71", "W 3.17 0.01 -2.71"], "highest_saddle": ["Cu 0.00 0.00 0.00", "S 0.00 1.04 1.85", "S 1.63 0.05 -1.46", "S -1.63 0.05 -1.46", "S 1.56 -1.69 1.74", "S -1.57 -1.69 1.74", "S 0.00 -2.64 -1.43", "S 0.00 2.81 -1.41", "W 0.00 1.00 -2.99", "W 1.60 0.11 3.34", "W -1.60 0.11 3.34", "S 3.14 1.02 1.74", "S -3.14 1.02 1.74", "W 1.58 -1.75 -3.01", "W -1.59 -1.75 -3.01", "W 0.00 -2.62 3.30", "S 3.15 -2.64 -1.42", "S -3.15 -2.64 -1.42", "W 0.00 2.88 3.32", "S 1.57 3.75 1.73", "S -1.58 3.75 1.73", "S 3.16 2.82 -1.41", "S -3.16 2.82 -1.41", "W 3.17 1.01 -2.99", "W -3.18 1.01 -2.99"]}, "warnings_in_any_run_including_those_set_aside": {"cutoff_below_recommended": "The cutoff of 420 eV is below the recommended 500 eV.", "lost_moment": "An atom or the cell lost its initial magnetic moment.", "neb_end_point": "The first end point has a residual force of 0.0722 eV/Å, so the barrier from this end point is underestimated.", "no_starting_moments": "The calculation may have missed a lower-energy magnetic state."}, "run_times": ["a first look at one charge, with several r²SCAN relaxations side by side, in our DFT code (73 atoms): 372 s on 16 vCPUs (AMD EPYC).", "a stretch of the search, which is many r²SCAN relaxations and elastic bands, in our DFT code, 2 runs (73 to 193 atoms): 2,373 to 2,871 s each on 16 vCPUs (AMD EPYC).", "r²SCAN single point, in our DFT code, 2 runs (73 atoms): 21 to 23 s each on 16 vCPUs (AMD EPYC).", "r²SCAN single point, at the higher cutoff and on the finer mesh, in our DFT code, 2 runs (193 atoms): 317 to 323 s each on 16 vCPUs (AMD EPYC).", "relaxations in r²SCAN and then in HSE06, in our DFT code (73 atoms): 104 s on 16 vCPUs (AMD EPYC).", "elastic bands in r²SCAN and then in HSE06, with their ends' relaxations, in our DFT code (73 atoms): 309 s on 16 vCPUs (AMD EPYC).", "HSE06 single point, in our DFT code (73 atoms): 76 s on 16 vCPUs (AMD EPYC).", "r²SCAN single points that test a closed shell against spin-polarised states, in our DFT code (193 atoms): 611 s on 16 vCPUs (AMD EPYC).", "r²SCAN and HSE06 single points that test a closed shell against spin-polarised states, in our DFT code, 2 runs (73 atoms): 366 to 442 s each on 16 vCPUs (AMD EPYC)."]}